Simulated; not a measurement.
{"material": "amorphous SiO₂/largely crystalline HfO₂ with an oxide layer of 75% In and 25% Lu", "family": "dipole layers between amorphous silica and largely crystalline hafnia", "design": {"dopant": "In", "codopant": "Lu", "share": 25}, "added_cations_1e14_per_cm2": {"In": 5.44, "Lu": 1.81}, "method": "Learned potentials made this structure. NEP89 quenched the two films, and PET-MAD relaxed them, and then, with every mass set to 25 u, melted the middle of the stack at 5000 K, held it at 3200 K for 4.5 ps, cooled it to 1400 K in 9 ps and then to 100 K, and relaxed it. r²SCAN at 500 eV (PAW, Γ point, dipole correction) then relaxed it for up to 12 steps, towards 0.12 eV/Å. Atoms tagged 0 stayed where the potentials put them, and those tagged 2 moved as one body. The undoped stacks' and crystalline oxides' values were calculated beforehand in the DFT code, with the same PAW files. A threshold shift is the vacuum step of a blank, which is the same stack with a layer of HfO₂, less this stack's.", "check_against_measurements": "This method missed its check: for six elements, differences between mean shifts were 0.32 V off, where 0.25 was allowed and predicting no change gives 0.44. That supports a large change's direction, and not its size. The other quantities are unchecked. No measured shift was compared for In. No measured shift was compared for Lu.", "limits": "There is no silicon channel, gate metal or fixed charge, and the layer was put at the interface by hand. The potentials have no explicit long-range electrostatics. PET-MAD's energies favour large dipoles more than r²SCAN's do, so it probably exaggerates differences between layers. The slab's free faces can set its gap. The melt's height is fixed by an assumed volume for each oxide, which the added thickness mostly repeats.", "note": "This is one small glass. Its step scatters from glass to glass by 0.6 to 1.2 V, depending on the layer, so only the mean of many is a prediction. A state's shares are as the DFT code divides it among the atoms, and another division would give other shares.", "zero_of_the_shifts": "The blank only adds HfO₂ to HfO₂, which should shift nothing, yet its vacuum step lies 0.26 ± 0.05 V from that of the stack with no layer, for an unknown cause. So the zero of these shifts is unsure by about that much, and those from the blank were mostly more negative than the measured ones. This layer's mean shift is negative from the blank and positive from the stack with no layer, so the calculation doesn't show which way it moves a threshold.", "threshold_shift_of_all_cells_V": {"mean": -0.205, "standard_error": 0.072, "cells": 127, "mean_from_the_stack_with_no_layer": 0.057}, "r2SCAN": {"vacuum_step_hafnia_less_silica_eV": -1.566, "slab_gap_eV": 3.509, "highest_filled_state_shares": {"O": 0.94, "Si": 0.03, "Hf": 0.0, "In": 0.02, "Lu": 0.01}, "lowest_empty_state_shares": {"O": 0.58, "Si": 0.02, "Hf": 0.11, "In": 0.29, "Lu": 0.01}, "threshold_shift_V": 0.567, "largest_force_left_eV_per_angstrom": 0.113, "dopants": {"In": {"effective_coordination_number": 4.87, "oxygen_bond_angstrom": 2.124, "share_of_its_oxygens_on_Si": 0.23, "share_of_its_oxygens_on_Hf": 0.73}, "Lu": {"effective_coordination_number": 4.84, "oxygen_bond_angstrom": 2.188, "share_of_its_oxygens_on_Si": 0.6, "share_of_its_oxygens_on_Hf": 0.5}}, "Si_O_Si_bridges": 41, "oxygens_on_one_Si": 14, "O_O_bonds": 0}, "structure_from_the_learned_potentials": {"cell_angstrom": [10.5, 10.5, 29.0], "elements": "O O Si Si Si Si O Si O O O Si O O O O O O O O Si Si Si Si O O O O O O O Si O O O O O O Si O Si O O O Si Si Si Si O O Si Si Si O O O Si O O O O O O Si Si Si O O O O O O Hf O O O Hf O Hf O O Hf Hf O Hf O O O O Hf O Hf Hf O O O O O O O O O O O O O O O O Hf O O Hf Hf O Hf O O O O Hf Hf Hf O Hf Hf Hf Hf O O O O O O Hf O O O O Hf Hf O O Hf O O In In In O In O Lu In O O O O Lu In O O O O", "tags": "01000011111001110101001001000010001001101101101111101111101100010011000011211122222122212221112211222121211111121222211212121221121122211211212111111111111111111111", "positions_angstrom": [[1.488, 1.186, 6.912], [3.682, 1.559, 9.776], [5.208, 3.607, 6.256], [2.001, 6.512, 8.477], [0.108, 1.765, 7.607], [2.524, 10.424, 6.686], [10.098, 1.333, 11.983], [0.14, 1.272, 13.52], [1.08, 2.536, 13.74], [5.576, 2.334, 11.304], [4.385, 4.362, 9.989], [10.142, 4.735, 7.907], [2.964, 9.984, 8.205], [3.757, 6.938, 12.019], [4.721, 9.597, 10.235], [9.612, 1.318, 14.784], [0.076, 7.246, 5.113], [1.76, 8.727, 11.848], [6.92, 10.474, 6.125], [5.356, 10.447, 12.707], [5.449, 0.636, 6.459], [6.545, 5.991, 6.398], [1.082, 8.897, 13.322], [3.738, 6.014, 6.121], [5.057, 3.62, 7.873], [6.827, 4.551, 10.067], [7.717, 6.801, 5.642], [5.443, 2.107, 5.78], [2.614, 6.814, 5.289], [1.752, 9.341, 5.755], [2.246, 7.097, 9.915], [5.653, 4.68, 8.936], [9.348, 0.839, 7.098], [1.266, 7.563, 7.481], [7.248, 9.498, 10.971], [9.539, 5.99, 7.086], [3.376, 6.123, 7.706], [5.985, 7.938, 12.196], [1.68, 6.208, 13.964], [9.103, 8.836, 6.228], [5.68, 9.436, 11.534], [0.281, 1.658, 9.246], [10.342, 3.314, 7.126], [9.731, 9.85, 10.311], [8.41, 4.945, 10.401], [9.23, 7.217, 6.042], [4.162, 2.862, 10.731], [5.08, 0.604, 14.214], [6.024, 3.801, 16.563], [9.167, 4.379, 9.099], [9.87, 1.032, 10.431], [4.172, 0.146, 9.084], [5.063, 6.729, 12.93], [10.077, 8.307, 13.427], [1.31, 6.216, 12.355], [8.542, 5.739, 16.454], [2.267, 7.218, 11.495], [7.96, 9.428, 8.322], [3.101, 3.168, 11.909], [6.455, 0.61, 15.039], [6.523, 4.466, 5.83], [3.907, 4.44, 5.693], [3.986, 0.092, 5.939], [8.185, 10.076, 9.774], [1.427, 7.761, 5.864], [8.323, 10.082, 6.896], [8.619, 6.515, 10.678], [5.822, 5.328, 12.92], [5.176, 6.732, 5.931], [1.083, 5.178, 8.517], [6.45, 5.825, 8.049], [5.37, 0.556, 8.078], [3.922, 8.39, 15.724], [4.098, 0.061, 18.32], [7.465, 4.249, 22.065], [9.257, 5.964, 20.093], [2.885, 3.253, 13.897], [0.357, 0.627, 17.889], [7.465, 8.03, 23.444], [0.47, 6.783, 21.862], [3.965, 4.255, 22.074], [5.716, 5.366, 22.348], [3.963, 8.033, 23.45], [7.425, 3.599, 14.23], [5.715, 0.121, 22.356], [0.465, 4.254, 22.074], [9.215, 1.484, 23.837], [2.926, 5.241, 14.218], [2.214, 1.489, 23.844], [3.965, 2.785, 23.468], [5.715, 1.486, 23.834], [0.656, 6.875, 19.732], [7.275, 6.74, 19.774], [2.131, 0.736, 20.098], [2.215, 9.181, 23.881], [2.215, 3.933, 23.887], [2.47, 8.393, 16.992], [7.947, 6.876, 14.073], [9.211, 3.929, 23.886], [0.468, 9.508, 22.064], [3.957, 1.536, 21.881], [5.514, 7.989, 19.681], [2.214, 6.739, 23.828], [3.978, 10.11, 14.858], [7.464, 1.531, 21.879], [9.105, 3.056, 19.728], [9.304, 0.362, 20.136], [5.559, 5.517, 20.25], [3.613, 3.125, 18.667], [5.429, 4.241, 18.366], [7.814, 8.397, 18.79], [3.953, 6.784, 21.864], [9.223, 9.682, 18.042], [0.467, 8.031, 23.449], [5.717, 9.177, 23.876], [2.215, 0.127, 22.362], [7.465, 9.504, 22.058], [3.959, 5.709, 18.002], [2.418, 8.108, 19.861], [3.963, 9.508, 22.064], [5.949, 9.553, 18.442], [0.465, 2.784, 23.469], [4.13, 1.507, 19.711], [9.216, 6.734, 23.816], [0.257, 1.766, 19.721], [9.215, 5.365, 22.348], [2.215, 5.371, 22.353], [3.879, 6.787, 19.757], [5.856, 2.7, 19.546], [5.718, 3.931, 23.887], [9.423, 8.82, 16.331], [5.776, 0.253, 20.254], [5.713, 6.737, 23.815], [0.467, 1.536, 21.882], [7.465, 2.782, 23.465], [5.485, 8.482, 16.885], [7.327, 5.134, 18.58], [9.214, 9.174, 23.874], [0.663, 3.232, 18.393], [9.288, 4.541, 18.177], [9.216, 0.121, 22.357], [4.947, 7.045, 14.517], [7.463, 6.778, 21.86], [9.437, 7.107, 15.356], [4.451, 2.09, 14.148], [8.983, 2.986, 16.904], [2.054, 9.681, 18.49], [2.235, 4.454, 17.726], [6.833, 3.518, 12.283], [0.449, 5.891, 14.909], [7.566, 1.636, 19.757], [7.489, 0.416, 17.961], [8.359, 7.785, 12.219], [7.511, 2.182, 15.694], [8.708, 4.039, 11.68], [0.108, 8.629, 19.004], [0.489, 5.771, 18.035], [8.288, 1.205, 9.925], [6.724, 5.345, 15.112], [0.361, 2.218, 16.317], [2.049, 7.86, 14.252], [2.102, 3.271, 15.999], [2.217, 5.546, 20.229], [1.098, 10.448, 13.715]]}, "structure_after_r2SCAN": {"cell_angstrom": [10.5, 10.5, 29.0], "elements": "O O Si Si Si Si O Si O O O Si O O O O O O O O Si Si Si Si O O O O O O O Si O O O O O O Si O Si O O O Si Si Si Si O O Si Si Si O O O Si O O O O O O Si Si Si O O O O O O Hf O O O Hf O Hf O O Hf Hf O Hf O O O O Hf O Hf Hf O O O O O O O O O O O O O O O O Hf O O Hf Hf O Hf O O O O Hf Hf Hf O Hf Hf Hf Hf O O O O O O Hf O O O O Hf Hf O O Hf O O In In In O In O Lu In O O O O Lu In O O O O", "tags": "01000011111001110101001001000010001001101101101111101111101100010011000011211122222122212221112211222121211111121222211212121221121122211211212111111111111111111111", "positions_angstrom": [[1.488, 1.186, 6.912], [3.668, 1.55, 9.775], [5.208, 3.607, 6.256], [2.001, 6.512, 8.477], [0.108, 1.765, 7.607], [2.524, 10.424, 6.686], [10.063, 1.327, 11.962], [0.098, 1.254, 13.495], [1.068, 2.496, 13.698], [5.576, 2.32, 11.258], [4.381, 4.365, 9.984], [10.142, 4.735, 7.907], [2.964, 9.984, 8.205], [3.729, 6.953, 12.004], [4.71, 9.573, 10.209], [9.55, 1.324, 14.735], [0.076, 7.246, 5.113], [1.711, 8.713, 11.832], [6.92, 10.474, 6.125], [5.33, 10.449, 12.657], [5.449, 0.636, 6.459], [6.545, 5.991, 6.398], [1.032, 8.873, 13.301], [3.738, 6.014, 6.121], [5.057, 3.62, 7.873], [6.823, 4.563, 10.069], [7.717, 6.801, 5.642], [5.443, 2.107, 5.78], [2.614, 6.814, 5.289], [1.752, 9.341, 5.755], [2.254, 7.123, 9.898], [5.653, 4.68, 8.936], [9.348, 0.839, 7.098], [1.266, 7.563, 7.481], [7.23, 9.496, 10.95], [9.539, 5.99, 7.086], [3.376, 6.123, 7.706], [5.961, 7.935, 12.178], [1.623, 6.168, 13.92], [9.103, 8.836, 6.228], [5.662, 9.424, 11.505], [0.277, 1.663, 9.244], [10.342, 3.314, 7.126], [9.719, 9.855, 10.296], [8.409, 4.941, 10.397], [9.23, 7.217, 6.042], [4.156, 2.86, 10.715], [5.032, 0.567, 14.169], [5.899, 3.792, 16.521], [9.167, 4.377, 9.099], [9.853, 1.037, 10.412], [4.172, 0.146, 9.084], [5.034, 6.725, 12.903], [10.035, 8.271, 13.407], [1.29, 6.182, 12.305], [8.451, 5.733, 16.404], [2.242, 7.213, 11.476], [7.96, 9.428, 8.322], [3.105, 3.165, 11.904], [6.403, 0.547, 14.999], [6.523, 4.466, 5.83], [3.907, 4.44, 5.693], [3.986, 0.092, 5.939], [8.174, 10.082, 9.766], [1.427, 7.761, 5.864], [8.323, 10.082, 6.896], [8.606, 6.516, 10.658], [5.782, 5.32, 12.874], [5.176, 6.732, 5.931], [1.083, 5.178, 8.517], [6.45, 5.825, 8.049], [5.37, 0.556, 8.078], [3.794, 8.361, 15.659], [3.954, 0.112, 18.234], [7.307, 4.291, 21.982], [9.105, 6.001, 20.014], [2.856, 3.23, 13.883], [0.206, 0.661, 17.816], [7.307, 8.072, 23.361], [0.312, 6.826, 21.78], [3.807, 4.297, 21.992], [5.558, 5.408, 22.266], [3.805, 8.075, 23.367], [7.353, 3.575, 14.222], [5.557, 0.164, 22.274], [0.307, 4.296, 21.992], [9.057, 1.526, 23.754], [2.878, 5.22, 14.201], [2.056, 1.531, 23.762], [3.807, 2.827, 23.385], [5.557, 1.528, 23.752], [0.501, 6.918, 19.654], [7.124, 6.784, 19.694], [1.979, 0.768, 20.026], [2.057, 9.223, 23.798], [2.057, 3.976, 23.805], [2.308, 8.453, 16.884], [7.9, 6.839, 14.026], [9.053, 3.972, 23.803], [0.31, 9.55, 21.982], [3.799, 1.578, 21.799], [5.366, 8.031, 19.609], [2.056, 6.781, 23.745], [3.912, 10.06, 14.762], [7.306, 1.574, 21.796], [8.947, 3.094, 19.664], [9.145, 0.395, 20.057], [5.408, 5.552, 20.169], [3.459, 3.191, 18.648], [5.286, 4.276, 18.305], [7.661, 8.44, 18.707], [3.795, 6.826, 21.781], [9.075, 9.702, 17.956], [0.309, 8.073, 23.366], [5.559, 9.219, 23.793], [2.057, 0.169, 22.279], [7.307, 9.546, 21.975], [3.824, 5.76, 17.913], [2.276, 8.144, 19.743], [3.805, 9.55, 21.982], [5.801, 9.594, 18.367], [0.307, 2.826, 23.386], [3.973, 1.547, 19.633], [9.058, 6.776, 23.734], [0.099, 1.8, 19.648], [9.057, 5.407, 22.266], [2.057, 5.413, 22.27], [3.735, 6.828, 19.677], [5.709, 2.731, 19.462], [5.56, 3.973, 23.804], [9.324, 8.791, 16.283], [5.626, 0.294, 20.172], [5.555, 6.779, 23.732], [0.309, 1.578, 21.799], [7.307, 2.824, 23.382], [5.327, 8.494, 16.844], [7.175, 5.196, 18.492], [9.056, 9.217, 23.792], [0.534, 3.275, 18.342], [9.146, 4.579, 18.108], [9.058, 0.163, 22.275], [4.907, 7.027, 14.49], [7.305, 6.82, 21.778], [9.375, 7.08, 15.308], [4.417, 2.059, 14.139], [8.866, 2.999, 16.86], [1.902, 9.728, 18.392], [2.098, 4.498, 17.665], [6.812, 3.505, 12.263], [0.378, 5.852, 14.848], [7.42, 1.67, 19.671], [7.346, 0.459, 17.853], [8.31, 7.784, 12.194], [7.377, 2.154, 15.696], [8.7, 4.036, 11.677], [-0.046, 8.676, 18.951], [0.343, 5.816, 17.956], [8.271, 1.21, 9.906], [6.644, 5.333, 15.074], [0.252, 2.242, 16.265], [1.997, 7.819, 14.21], [2.032, 3.239, 15.974], [2.068, 5.592, 20.146], [1.029, 10.415, 13.708]]}, "run_times": ["melt and quench of 2 cells with the learned potential PET-MAD, 64 runs (164 atoms): 2,206 to 5,253 s each on 4 vCPUs (AMD EPYC, Intel Xeon).", "r²SCAN relaxation, 128 runs (164 atoms): 121 to 874 s each on 16 vCPUs (AMD EPYC, Intel Xeon).", "HSE06 single point, 4 runs (164 atoms): 380 to 559 s each on 16 vCPUs (AMD EPYC)."]}